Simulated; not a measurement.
{"formula": "AgScSe2", "space_group": "P-3m1", "property": "point defect", "of": {"defect": "Br on Se's site"}, "method": {"name": "HSE06 supercell at one k-point, with the atoms held where r²SCAN left them after a search in PBEsol, and corrected for its size", "program": "VASP 6.6.1, with our DFT code for the band gap and the permittivities, and pydefect 0.10.1 for the correction"}, "notes": ["Charges from +1 to −1 were calculated, in a supercell of 48 atoms whose images lie 10.2 Å apart. There, at one mean-value k-point, away from Γ, VASP relaxed ten defect structures with PBEsol, and then, with r²SCAN, the best at each charge that the defect held. A relaxation stops, often at its first step in the second functional, once it is predicted to gain under 4 meV more in the first or 8 meV in the second, and that gain is counted. One that runs out of steps may have up to 50 meV left. The size correction (after Kumagai and Oba) uses a static permittivity of 16 to 27 by axis.", "Only the nearest neighbours are listed, so longer bonds may be left out.", "A shallow level's depth isn't the hybrid's own, since the model takes its mass and permittivity from the study in r²SCAN.", "The remaining notes are on the crystal's structure and ground state.", "r²SCAN puts Cu's and Ag's filled d levels too high, so such a compound's gap is typically 0.6 to 1.1 eV too narrow, and can close."], "caution": "Some of these results are doubtful; see the notes after them.", "structure": {"cell": {"a": 3.896, "c": 6.627}, "sites": [["Ag", "1a", 0, 0, 0], ["Sc", "1b", 0, 0, 0.5], ["Se", "2d", "1/3", "2/3", 0.2683]], "relaxed_in": "r²SCAN", "starting_structure": "a calculated one from the Materials Project"}, "values": {"host_band_gap_eV": 1.52, "stable_charges": [1, 0], "transition_levels": [{"charges": "+1/0", "above_valence_band_eV": 1.5, "below_conduction_band_eV": 0.02, "kind": "shallow donor"}]}, "ground_state": {"method": "r²SCAN", "program": "our DFT code", "energy_above_hull_meV_per_atom": 0, "magnetic_order": "none"}, "notes_on_the_results": {"notes": ["VASP then ran HSE06 on two of the defect's structures and on the perfect cell, with the atoms held. Those are the states that were stable in r²SCAN or might become so, and the hybrid hasn't tested any other charge. The valence-band top is the perfect cell's highest level, moved by r²SCAN's step from its k-point to the true top, and the gap of 1.5 eV is HSE06's by our DFT code.", "As the Fermi level rises through the gap, the defect's charge goes from +1 to 0. (+1/0) is shallow: no deeper state of its electron was found, and a hydrogen-like model with a calculated band mass of 0.6 free-electron masses binds it by roughly 0.016 eV. No negative state was found to be stable in the gap.", "Counting from the valence-band top, the study from r²SCAN's energies, in the same gap, has (+1/0) shallow, about 0.016 eV from the conduction-band bottom by a hydrogen-like model.", "At a charge of +1, it has 3 Sc at 2.82 Å and 3 Ag at 3.07 Å, where Se had 3 Sc at 2.72 Å and 3 Ag at 2.87 Å.", "In HSE06 some of the charge is in a band at a charge of 0, so that state is left out.", "At a charge of −1 the extra electrons spread widely from each of the search's usual starting structures that settled in PBEsol, whose conduction band lies too low. A DX centre isn't ruled out.", "These further numbers aren't settled. A state at a charge of 0 isn't counted, since some of the charge is in a band. If it is counted, then by HSE06's own states, at +1 and 0, (+1/0) lies 0.26 eV inside the conduction band. The energy of so spread an electron depends on the cell. At its one k-point, the perfect crystal's lowest empty level lies 0.49 eV above the conduction-band bottom, and the electron gains up to 0.13 eV by exchange with itself."], "on_the_method": {"known_error": "Twenty donors' levels were 0.13 eV from measured ones on average, but the eight deeper than 0.1 eV were 0.3 off and the worst 1.2."}}, "run_times": {"this_property": ["Our DFT code, r²SCAN single point (4 atoms, 144 k-points): 5 s on 4 vCPUs (AMD EPYC).", "Our DFT code, HSE06 single point with band energies (4 atoms, 196 k-points, bands at 3 k-points): 34 s on 16 vCPUs (AMD EPYC).", "Our DFT code, r²SCAN single point with band energies (4 atoms, 243 k-points, bands at 4 k-points): 5 s on 4 vCPUs (AMD EPYC).", "Our DFT code, r²SCAN DFPT Γ-point phonons, permittivity and Born charges with their ground state (4 atoms, 196 k-points, 405-point k-mesh for the density and further k-points of its own for the field's response): 72 s on 4 vCPUs (AMD EPYC).", "pydefect, finite-size charge corrections, 10 runs: 2 to 3 s each on 4 vCPUs (AMD EPYC), summing to 26 s.", "Its runs, timed or not, include those on the perfect crystal, and the semilocal search for the defect's structures."]}}